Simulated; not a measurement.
{"formula": "LaGe", "space_group": "Pnma", "property": "electric field gradients and quadrupole couplings", "method": {"name": "r²SCAN", "program": "dft", "known_error": "These runs use the DFT code's usual PAW data, as the ground state did."}, "notes": ["The gradients are for atoms at rest. Vzz is the tensor's principal value of largest size. A coupling is the size of eQVzz/h, for the isotope's tabulated quadrupole moment Q (Stone, IAEA, INDC(NDS)-0833, 2021).", "The gradients are those of the magnetic state, whose order, uneven filling of the orbitals or slight distortion can give a site a gradient or an asymmetry that the structure's symmetry forbids. Where it makes a site's atoms differ, the largest is given. An NQR line leaves out the hyperfine field of that order, which would split it.", "The remaining notes are on the crystal's structure and ground state.", "A real form can lie above another if it is made at high pressure or temperature. DFT can also misrank two forms, as r²SCAN puts rutile above anatase, and hcp Co above bcc."], "caution": "Some of these results are doubtful; see the notes after them.", "structure": {"cell": {"a": 8.495, "b": 4.147, "c": 6.13}, "sites": [["La", "4c", 0.1809, 0.25, 0.1169], ["Ge", "4c", 0.0359, 0.25, 0.6297]], "relaxed_in": "r²SCAN", "starting_structure": "a calculated one from the Materials Project"}, "values": {"sites": {"La": {"Vzz_1e21_V_per_m2": 5.66, "asymmetry": 0.25, "Vzz_axis": "towards a neighbouring Ge", "isotope": "139La", "quadrupole_coupling_size_MHz": 28.2, "highest_NQR_line_MHz": 6.0}, "Ge": {"Vzz_1e21_V_per_m2": -11.4, "asymmetry": 0.41, "isotope": "73Ge", "quadrupole_coupling_size_MHz": 54.0, "highest_NQR_line_MHz": 8.87}}}, "ground_state": {"method": "r²SCAN", "program": "dft", "energy_above_hull_meV_per_atom": 14, "magnetic_order": "antiferromagnetic", "kind_of_order_is_decided_in_this_method": false}, "notes_on_the_results": {"notes": ["At Ge, a coarser mesh of k-points may change the gradient by up to a quarter, or by 0.04 × 10²¹ V/m² where it is small.", "The remaining notes are on the crystal's structure and ground state.", "The crystal lies 14 meV per atom above another structure of this formula, a measured one (COD 7222537) in space group Cmcm.", "The magnetic order is undecided, since the lowest states are too close to rank with confidence. Only some starts reach its moments, and DFT often gives such a metal moments that the real one lacks, so this one's may not be real."]}, "run_times": {"this_property": ["r²SCAN single point with electric field gradients (8 atoms, 1,764 k-points, spin-polarised): 3.3 min on 16 vCPUs (Intel Xeon).", "r²SCAN single point with electric field gradients on a coarser k-mesh as a check (8 atoms, 880 k-points, spin-polarised): 1.7 min on 16 vCPUs (Intel Xeon).", "Together these used 80 vCPU-minutes."]}}